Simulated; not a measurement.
{"formula": "LaCrO4", "space_group": "P2_1/c", "property": "pair of antisites", "of": {"defect": "Cr and La on each other's sites", "ends_as": "another defect, in which an exchanged atom lies far from the site that it was given", "charge": 0}, "method": {"name": "r²SCAN+U (U = 1 eV on Cr) supercell, relaxed in a fixed cell", "program": "dft", "known_error": "It wasn't checked against measurement; in our tests larger cells changed it by up to 0.52 eV, and may change it by more where the two atoms aren't neighbours or leave their sites."}, "notes": ["Two nearby atoms of unlike elements, from among Cr and La, were exchanged in a ferromagnetic supercell of 96 atoms that repeats every 11.0 Å, and all atoms were relaxed in the fixed cell.", "Only the neutral defect was calculated, though in a crystal with a gap a charged one may cost less.", "The remaining notes are on the crystal's structure and ground state.", "r²SCAN+U can choose the wrong magnetic order, or give one to a crystal that really has none."], "caution": "Some of these results are doubtful; see the notes after them.", "structure": {"cell": {"a": 6.687, "b": 7.224, "c": 8.348, "beta": 125.25}, "sites": [["La", "4e", 0.1793, 0.1566, 0.2819], ["Cr", "4e", 0.3101, 0.6659, 0.1962], ["O", "4e", 0.1005, 0.661, 0.6081], ["O", "4e", 0.181, 0.0004, 0.7543], ["O", "4e", 0.342, 0.6146, 0.0143], ["O", "4e", 0.3949, 0.2104, 0.1212]], "relaxed_in": "r²SCAN+U (U = 1 eV on Cr)", "starting_structure": "a calculated one from the Materials Project"}, "values": {"energy_to_exchange_two_nearby_atoms_eV": 3.79}, "ground_state": {"method": "r²SCAN+U", "program": "dft", "energy_above_hull_meV_per_atom": 0, "magnetic_order": "ferromagnetic", "kind_of_order_is_decided_in_this_method": false}, "notes_on_the_results": {"notes": ["The cheapest pair is Cr–La (3.31 Å), whose exchange takes 3.79 eV.", "The exchanged Cr ends 1.1 Å from the site that it was given, so the energy is that of what the swap turns into, and not of a plain pair of antisites. The distances that shorten by 0.4 Å or more, to under 3.6 Å, are 1 Cr–O from 2.50 to 1.65 Å, 2 Cr–O from 2.52 to 1.83 Å, 1 Cr–O from 2.64 to 1.91 Å, 1 Cr–O from 2.99 to 1.96 Å, 2 La–O from 3.32 to 2.70 Å, 1 La–O from 3.91 to 2.77 Å and 27 more, which may include new bonds. In all, 1 Cr, 1 La and 4 O move by 0.6 to 2.0 Å.", "The exchanged atoms' moments: Cr +1.5 μB, against +0.8 on its own site. Each is counted in a sphere whose size follows the atom's shortest bond, so part of a change can come from that. The crystal's gap in r²SCAN+U is 0.56 eV, and the swap leaves no level deep in it, and no free electrons or holes.", "With a U, electrons can settle in several states. Those beside the swap weren't fully searched, and no start moved an electron between atoms, so a lower state may have been missed.", "One La lies 7.1 Å away, about as far as the supercell reaches, yet its bond to one O, which is 5.1 Å from the defect, goes from 2.60 to 2.82 Å. So the distortion may be that of the defect and its copies together, and a lone one's may differ. A learned potential (PET-OMat) gave DFT its first guesses. It also pushed the atoms around this pair to look for other minima, and the lowest that it reached in that way led DFT to the form that counts. Also relaxed: Cr–La (3.31 Å) from its first guess, 0.29 eV higher; Cr–La (3.38 Å), 0.82 eV higher; Cr–La (3.63 Å), 1.00 eV higher.", "The remaining notes are on the crystal's structure and ground state.", "The magnetic order is undecided, since the lowest states are too close to rank with confidence.", "In our tests on oxides of tetravalent or pentavalent Cr, so narrow a gap in r²SCAN with a U was typically a quarter of HSE06's. So it may be several times too narrow, though the only one that we could set against measurement was too wide."]}, "run_times": {"this_property": ["The learned potential PET-OMat, relaxations of a supercell with an antisite pair (96 atoms, 3 defect positions): 3.2 min on 16 vCPUs (AMD EPYC).", "r²SCAN+U relaxation in a fixed cell, 5 runs (96 atoms, 2×2×2 k-mesh, spin-polarised): from 13 min (14 steps) to 22 min (20 steps) on 16 vCPUs (Intel Xeon), summing to 90 min.", "r²SCAN+U single point, 6 runs (spin-polarised): from 56 s (24 atoms, 128 k-points) to 8.0 min (96 atoms, 32 k-points) on 16 vCPUs (Intel Xeon), summing to 24 min.", "r²SCAN+U single point (24 atoms, 32 k-points, spin-polarised): 40 s on 4 vCPUs (Intel Xeon).", "Together these used 31 vCPU-hours.", "Its runs, timed or not, include those on the perfect crystal."]}}